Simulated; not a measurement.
{"formula": "PtZn3", "space_group": "Pmmn", "property": "plasma frequency and Fermi velocity", "method": {"name": "r²SCAN", "program": "The DFT code and BoltzTraP2 26.3.1", "known_error": "In our tests on 28 metals, its plasma frequencies missed the measured ones by 13% in the median and were mostly too high, most of all in the magnets Fe and FeSn, at 1.7 and 2.6 times the measured."}, "notes": ["BoltzTraP2 interpolated the bands from 300 irreducible k-points. The sums over the Fermi surface are at 300 K, without spin–orbit coupling. The plasma frequency is Drude's, unscreened. All electrons are taken to have one mean free path λ, which isn't calculated. Correlations that make electrons heavier are left out."], "caution": "The crystal's structure or ground state is in some doubt; see the notes after the results.", "structure": {"origin_choice": 2, "cell": {"a": 4.372, "b": 5.333, "c": 4.813}, "sites": [["Pt", "2a", 0.25, 0.25, 0.1759], ["Zn", "2b", 0.25, 0.75, 0.139], ["Zn", "4e", 0.25, 0.0057, 0.6636]], "relaxed_in": "r²SCAN", "starting_structure": "a calculated one from the Alexandria database"}, "values": {"plasma_frequency_eV": 6.76, "rms_fermi_velocity_1e5_m_per_s": 9.4, "resistivity_times_mean_free_path_1e-16_ohm_m2": 10.9, "lowest_plasma_frequency_eV": 5.59, "highest_plasma_frequency_eV": 8.45, "resistivity_times_mean_free_path_along_best_axis_1e-16_ohm_m2": 7.5, "resistivity_times_mean_free_path_along_worst_axis_1e-16_ohm_m2": 15.3}, "ground_state": {"method": "r²SCAN", "program": "dft", "energy_above_hull_meV_per_atom": 16, "magnetic_order": "none"}, "notes_on_the_results": {"notes": ["The plasma frequency is 8.45 eV along a, 5.88 along c and 5.59 along b, with a root mean square of 6.76. On their own k-mesh, these sums have 0.28 states per eV and atom at the Fermi level.", "The resistivity times λ is 7.50 × 10⁻¹⁶ Ω m² along a, 13.2 along c and 15.3 along b, with a harmonic mean of 10.9.", "The remaining notes are on the crystal's structure and ground state.", "The crystal lies 16 meV per atom above another structure of this formula, one from the Materials Project in space group I4/mmm."]}, "run_times": {"this_property": ["r²SCAN single point with band energies (8 atoms, 420 k-points, bands at 128 k-points): 21 s on 4 vCPUs (AMD EPYC).", "r²SCAN single point with band energies, 2 runs (8 atoms, 420 k-points): 8 s (bands at 300 k-points) and 12 s (bands at 320 k-points) on 16 vCPUs (AMD EPYC).", "BoltzTraP2, band interpolation and Boltzmann transport, 2 runs (8 atoms, 4 bands): 10 s (128 irreducible k-points) and 11 s (300 irreducible k-points) on 4 vCPUs (AMD EPYC).", "Together these used 8.1 vCPU-minutes."]}}